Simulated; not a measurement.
{"formula": "Tl3Cd2I7", "space_group": "Pbam", "property": "spin–orbit splittings at the band edges", "method": {"name": "r²SCAN with spin–orbit coupling", "program": "dft", "known_error": "In our tests on 11 semiconductors with no atom heavier than tellurium, r²SCAN's split-off energies were typically 5% under the measured ones (in Carrier and Wei, arXiv:cond-mat/0403409), while its gaps are usually too narrow, and its spin splittings have had only one test against measurement (Sakano et al., arXiv:1205.3005)."}, "notes": ["The bands, and so the gap, were made self-consistent with spin–orbit coupling, with no atom moved.", "The crystal has an inversion, which with time reversal keeps every level twofold, so no band's spins are split.", "Coordinates of k are in the reciprocal axes of the conventional cell.", "The remaining notes are on the crystal's structure and ground state.", "Without spin–orbit coupling, the gap in r²SCAN+rVV10 of a halide of Tl or Pb is typically about 10% too narrow.", "With spin–orbit coupling a gap in r²SCAN+rVV10 is usually too narrow, so it needn't be nearer the real one than the gap without."], "caution": "The crystal's structure or ground state is in some doubt; see the notes after the results.", "structure": {"cell": {"a": 13.508, "b": 14.867, "c": 4.533}, "sites": [["Tl", "2a", 0, 0, 0], ["Tl", "4g", 0.1129, 0.3546, 0], ["Cd", "4h", 0.2253, 0.6051, 0.5], ["I", "2d", 0, 0.5, 0.5], ["I", "4g", 0.1513, 0.6989, 0], ["I", "4h", 0.075, 0.1802, 0.5], ["I", "4h", 0.2011, 0.9306, 0.5]], "relaxed_in": "r²SCAN+rVV10", "starting_structure": "a calculated one from the Materials Project"}, "values": {"r²SCAN_gap_without_the_coupling_eV": 2.0, "r²SCAN_gap_with_the_coupling_eV": 1.9, "valence_top_at": "zone-boundary point k = (0.5, 0.5, 0)", "conduction_bottom_at": "Γ", "valence_spin_splitting_meV": 0, "valence_spin_splitting_coefficient_α_eV_Å": 0, "conduction_spin_splitting_meV": 0, "conduction_spin_splitting_coefficient_α_eV_Å": 0}, "ground_state": {"method": "r²SCAN+rVV10", "program": "dft", "energy_above_hull_meV_per_atom": 12, "magnetic_order": "none"}, "notes_on_the_results": {"notes": ["Without the coupling, neither edge is a threefold level that lies clear of the other bands, so no split-off energy is given.", "The remaining notes are on the crystal's structure and ground state.", "The ground state's band edges weren't searched for again with spin–orbit coupling, so its gap with that may be too wide."]}, "run_times": {"this_property": ["r²SCAN single point (24 atoms, 12 k-points): 15 s on 4 vCPUs (AMD EPYC).", "r²SCAN single point (24 atoms, 60 k-points): 24 s on 16 vCPUs (Intel Xeon).", "r²SCAN single point with band energies, 3 runs (24 atoms, 12 k-points): from 23 s (bands at 12 k-points) to 67 s (bands at 77 k-points) on 16 vCPUs (Intel Xeon), summing to 2.1 min.", "r²SCAN+SOC single point with band energies (24 atoms, 12 k-points, with a search for the band edges over many further k-points): 67 s on 16 vCPUs (Intel Xeon).", "Together these used 60 vCPU-minutes."]}}